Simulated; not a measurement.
{"formula": "Li3CuFe2O6", "space_group": "C2/m", "property": "refractive index and optical absorption", "method": {"name": "r²SCAN+U by independent particles, moved to HSE06's gap, without excitons, local fields, phonons or spin–orbit coupling", "program": "dft", "known_error": "We have no test on magnets, and in our tests on 54 other crystals with direct gaps over 1.2 eV, it missed the refractive index measured below the gap by 3% on average."}, "notes": ["The onsets share the error of HSE06's gap. In our tests on 44 magnetic insulators of 3d metals, HSE06 missed the measured gap, mostly an edge of absorption, by 0.7 eV on average, and was usually too wide.", "The remaining notes are on the crystal's structure and ground state.", "r²SCAN binds monovalent Cu in oxides too weakly against divalent Cu and the metal, by about 0.1 eV for each Cu atom in our test against measurement. So it makes Cu₂O unstable against CuO and Cu, though the real one is stable.", "r²SCAN+U can choose the wrong magnetic order, or give one to a crystal that really has none."], "caution": "Some of these results are doubtful; see the notes after them.", "values": {"refractive_index_at_long_wavelengths": 2.26, "electronic_permittivity": 5.11, "refractive_index_at_589_nm": 2.5, "refractive_index_at_589_nm_by_polarisation": {"at 38° from c": 2.35, "along b": 2.57, "at 52° from a": 2.57}, "birefringence_at_long_wavelengths": 0.183, "birefringence_at_589_nm": 0.224, "abbe_number": null, "onset_of_direct_absorption_at_1_per_μm_eV": 2.36, "onset_above_band_gap_eV": 0.28, "onset_of_direct_absorption_at_10_per_μm_eV": 2.76, "direct_absorption_at_589_nm_per_μm": 0, "efficiency_of_an_ideal_solar_cell_0.5_μm_thick_by_direct_absorption_percent": 12.7}, "structure": {"cell": {"a": 12.826, "b": 2.935, "c": 5.878, "beta": 103.72}, "sites": [["Li", "2a", 0, 0, 0], ["Li", "4i", 0.338, 0, 0.6672], ["Cu", "2c", 0, 0, 0.5], ["Fe", "4i", 0.3337, 0, 0.1707], ["O", "4i", 0.1611, 0, 0.5898], ["O", "4i", 0.1698, 0, 0.0719], ["O", "4i", 0.4964, 0, 0.2651]], "relaxed_in": "r²SCAN+U (U = 2.5 eV on Fe)", "starting_structure": "a calculated one from the Materials Project"}, "ground_state": {"method": "r²SCAN+U", "program": "dft", "energy_above_hull_meV_per_atom": 28, "magnetic_order": "antiferromagnetic"}, "notes_on_the_results": {"notes": ["Every transition is moved up by 1.18 eV, which makes the least direct gap 2.29 eV, as in HSE06. The band gap in HSE06 is 2.08 eV, and without phonons nothing is absorbed between the two.", "The transition across r²SCAN+U's least direct gap is forbidden or nearly so: its Kane energy 2|p|²/m is under 0.01 eV. No transition at that point up to 3.0 eV higher has a mean Kane energy of 1 eV.", "The polarisations' onsets lie close together: their spread, from where one reaches 1 per μm to where all do, is 0.06 eV.", "Up to 9 eV, the mean ε₂, smoothed by 0.1 eV, has peaks of 6.0 at 3.2 eV, 4.0 at 4.4 eV and 4.3 at 6.6 eV.", "The mean index rises by 0.3139 from 656 to 486 nm, for an Abbe number of 4.8, which doesn't count, since the crystal absorbs at or near those wavelengths.", "Sunlight (AM1.5G) offers 12.9 mA/cm² above the band gap of 2.08 eV, of which a film 500 nm thick on a mirror, with no reflection at its front, absorbs 7.8 by direct transitions. With only the radiative loss of a perfect absorber with that gap, a film's efficiency would be 12.7%. That is as uncertain as the absorption near the edge.", "The shift exceeds the gap that it corrects, so the strength of the absorption near the edge is uncertain. Where that absorption is strong, the index is uncertain too, even at long wavelengths. In a magnet one shift for all transitions is crude, and those within an ion's own shell, which colour many such crystals, are missing.", "The remaining notes are on the crystal's structure and ground state.", "The crystal has moments on Cu, which has no U, and in our tests on such compounds the gap in r²SCAN+U was typically a third of HSE06's."]}, "run_times": {"this_property": ["HSE06 single point with band energies (24 atoms, 48 k-points, bands at 8 k-points, spin-polarised): 73 s on 16 vCPUs (AMD EPYC).", "r²SCAN+U single point with independent-particle optics (24 atoms, 240 k-points, 60-point k-mesh for the optics, 172 bands, k·p interpolation between the k-points, spin-polarised): 1.7 min on 16 vCPUs (Intel Xeon).", "r²SCAN+U single point with independent-particle optics (24 atoms, 240 k-points, 1 k-point for the optics, 49 empty bands, spin-polarised): 2.1 min on 16 vCPUs (Intel Xeon).", "Together these used 79 vCPU-minutes."]}}